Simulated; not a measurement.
{"formula": "CsMnO4", "space_group": "Pnma", "property": "Seebeck coefficient against doping and temperature", "of": {"carriers": "holes"}, "method": {"name": "Boltzmann equation at a constant relaxation time, on HSE06's bands with spin–orbit coupling, as our own script fitted them to its levels and r²SCAN's", "program": "The DFT code and BoltzTraP2 26.3.1", "known_error": "In our only tests with gaps over 1 eV in r²SCAN, on three oxides and TiCoSb, whose gaps reach 2.2 eV, it fell short of all 14 measured coefficients, typically by a third. Our checks add no k-points between the lines that a note describes, so a value can occasionally be off by several times what they show, above all where many bands cross near an edge, as in a supercell."}, "notes": ["Each mass is that of one parabolic band with as many holes and the same conductivity or Seebeck coefficient.", "The values without an axis are for grains of all orientations side by side.", "While one sign of carrier conducts, the coefficient depends on how the relaxation time changes with energy, and not on its length. The second set of values has scattering in proportion to the density of states, which in doped crystals missed measurements by more, nearly always falling short, and sometimes had the wrong sign.", "Doping only moves the Fermi level in the static crystal's bands, which is crude at 10²¹ per cm³. Phonon drag and polarons are left out, and whether the crystal can be so doped or so heated isn't calculated.", "The remaining notes are on the crystal's structure and ground state.", "The gap in r²SCAN is typically 20 to 30% too narrow, by our tests."], "caution": "Some of these results are doubtful; see the notes after them.", "values": {"net_doping_per_cm3": [1e+18, 1e+19, 1e+20, 1e+21], "seebeck_coefficient_microvolt_per_K": {"300 K": [814, 616, 418, 225], "600 K": [879, 681, 482, 284], "900 K": [906, 707, 509, 310]}, "seebeck_coefficient_with_scattering_by_density_of_states_microvolt_per_K": {"300 K": [777, 578, 381, 190], "600 K": [861, 663, 464, 268], "900 K": [900, 702, 504, 306]}, "seebeck_coefficient_by_axis_microvolt_per_K": {"a": {"300 K": [null, null, null, 294], "600 K": [null, null, null, null], "900 K": [null, null, null, null]}, "b": {"300 K": [798, 600, 402, 208], "600 K": [869, 670, 472, 275], "900 K": [898, 700, 501, 303]}, "c": {"300 K": [825, 626, 428, 235], "600 K": [878, 680, 481, 282], "900 K": [900, 701, 503, 304]}}, "conductivity_over_relaxation_time_1e18_per_ohm_m_s": {"300 K": [0.0019, 0.019, 0.19, 1.8], "600 K": [0.0013, 0.013, 0.13, 1.3], "900 K": [0.001, 0.01, 0.1, 1.0]}, "conductivity_over_relaxation_time_by_axis_1e18_per_ohm_m_s": {"a": {"300 K": [null, null, null, 0.55], "600 K": [null, null, null, null], "900 K": [null, null, null, null]}, "b": {"300 K": [0.0034, 0.034, 0.34, 3.1], "600 K": [0.0021, 0.021, 0.21, 2.0], "900 K": [0.0016, 0.016, 0.16, 1.6]}, "c": {"300 K": [0.0018, 0.018, 0.17, 1.7], "600 K": [0.0013, 0.013, 0.13, 1.2], "900 K": [0.00098, 0.0098, 0.098, 0.95]}}, "fermi_level_below_the_valence_band_top_eV": {"300 K": [-0.19, -0.13, -0.07, -0.01], "600 K": [-0.44, -0.32, -0.2, -0.08], "900 K": [-0.7, -0.52, -0.34, -0.16]}, "conductivity_mass_in_electron_masses": {"300 K": [15, 15, 15, 16], "600 K": [21, 21, 21, 22], "900 K": [27, 27, 27, 28]}, "seebeck_mass_in_electron_masses": {"300 K": [12, 12, 12, 12], "600 K": [9.9, 9.9, 9.9, 9.7], "900 K": [8.1, 8.1, 8.1, 7.9]}, "highest_power_factor_over_relaxation_time_1e10_W_per_m_K2_s": {"300 K": 9.0, "600 K": 10, "900 K": 9.8}, "doping_at_that_power_factor_per_cm3": {"300 K": 1e+21, "600 K": 1e+21, "900 K": 1e+21}, "seebeck_coefficient_at_that_power_factor_microvolt_per_K": {"300 K": 225, "600 K": 284, "900 K": 310}, "gap_of_these_bands_eV": 3.51}, "structure": {"cell": {"a": 10.042, "b": 5.742, "c": 7.973}, "sites": [["Cs", "4c", 0.1954, 0.25, 0.1483], ["Mn", "4c", 0.04, 0.25, 0.7103], ["O", "4c", 0.126, 0.25, 0.5424], ["O", "4c", 0.3846, 0.25, 0.8312], ["O", "8d", 0.0751, 0.0238, 0.8184]], "relaxed_in": "r²SCAN", "starting_structure": "a measured one from the Crystallography Open Database"}, "ground_state": {"method": "r²SCAN", "program": "dft", "energy_above_hull_meV_per_atom": 0, "magnetic_order": "none"}, "notes_on_the_results": {"notes": ["The holes are so heavy that they may hop rather than move in bands, which the calculation assumes.", "The bands are r²SCAN's, corrected by a fit to HSE06's own levels at 36 k-points. Near the edges the fit misses a point that is left out of it by about 2 meV, on average.", "The bands have a gap of 3.51 eV, against a gap of 2.44 eV in r²SCAN with spin–orbit coupling.", "Within 0.3 eV of their top, the valence bands have maxima at the zone-boundary point k = (0, 0, 0.5) (one valley), at the zone-boundary point k = (0.5, 0, 0.5) (one valley), at the zone-boundary point k = (0, 0.5, 0) (one valley, 0.04 eV lower), at the zone-boundary point k = (0.5, 0.5, 0) (one valley, 0.05 eV lower) and further off at other points. Here k is in the reciprocal axes of the conventional cell. Valleys with a barrier of under 15 meV between them count as one. Where two bands cross, the interpolation can make the crossing look like a valley.", "The sums count the calculated bands' states within 1.2 eV of the band edges, with BoltzTraP2's limit on the Fermi function's argument (fd._FD_XMAX) set to 60. For the second set, our script finds the mean squared velocity at each energy in bins of 0.005 meV, on up to eight randomly shifted k-meshes.", "BoltzTraP2 interpolated the bands from 126 k-points that symmetry leaves distinct, and misses further points near the edges by about 3 meV. The crystal's lattice planes lie up to 10.0 Å apart, so each k-point near a band edge was put on a line of 12 across the zone, at right angles to those planes. As a check, the sums were repeated with lines of half as many, and with a Fourier series that is smoother from one line to the next, each time with other random shifts. That changes the given tables of Seebeck coefficients and conductivities by 5% or less, with a coefficient's size taken as at least 86 μV/K and at most 500. Any that it changes by over 5%, or doesn't give, is null, as is an axis's coefficient wherever its conductivity is. So is any mass or power factor that rests on one, or itself changes by over 10%, or whose best doping isn't settled.", "The highest power factor is sought among the dopings of 10¹⁷ to 10²¹ per cm³ that give the coefficient the carriers' own sign, and leave the Fermi level within 0.5 eV of the gap. At 300, 600 and 900 K it is still rising at one of those limits."]}, "run_times": {"this_property": ["r²SCAN+SOC single point with band energies, 3 runs (24 atoms, 24 k-points): from 21 s (bands at 6 k-points) to 50 s (bands at 44 k-points) on 16 vCPUs (Intel Xeon), summing to 1.9 min.", "Gaussian-process model of a hybrid's correction to the bands, 3 runs: 2 s each on 4 vCPUs (AMD EPYC), summing to 6 s.", "HSE06+SOC single point with band energies, 4 runs (24 atoms, 12 k-points, light settings): from 2.0 min to 3.2 min (both of those: bands at 6 k-points) on 32 vCPUs (Intel Xeon), summing to 10 min.", "r²SCAN+SOC single point with band energies, 2 runs (24 atoms, 24 k-points, bands at 50 k-points): 81 to 93 s each on 16 vCPUs (Intel Xeon).", "BoltzTraP2, band interpolation and Boltzmann transport, 3 runs (24 atoms, 20 bands): from 18 s (126 irreducible k-points) to 20 s (70 irreducible k-points) on 4 vCPUs (Intel Xeon), summing to 57 s.", "BoltzTraP2, band interpolation and search for valleys (24 atoms, 20 bands, 32 irreducible k-points): 4 s on 4 vCPUs (Intel Xeon).", "Together these used 6.8 vCPU-hours."]}}